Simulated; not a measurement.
{"step": "Pt(Cp)* + H* → Pt* + CpH*", "abbreviations": {"CpH": "cyclopentadiene, C5H6", "Cp": "cyclopentadienyl, C5H5"}, "face": "Pt(111)", "about": "Part of a network of reactions for the thermal atomic layer deposition of Pt on itself. The slab was cut from the crystal at rev-vdW-DF2's lattice (a = 3.954 Å), and is 6.8 Å thick, with its lowest 50% of atoms held. In rev-vdW-DF2's tests of this slab with Cl, CO and an adatom, a finer k-mesh than the energies' moved an energy of adsorption by up to 0.02 eV (1.5%), a wider cell (where the site was the same) by 0.03 eV (1.7%), and more held layers by 0.04 eV (2.7%), where the percentages are of those energies' mean size.", "method": "Plane-wave PAW DFT in our DFT code. rev-vdW-DF2 made the structures and vibrations, from starts that learned potentials proposed, and r²SCAN+rVV10, optB88-vdW and RPBE are single points on those structures. optB88-vdW is close kin to rev-vdW-DF2, so their agreement shows little, and RPBE has no dispersion, so it binds large fragments too weakly. A star marks what is adsorbed. Each fragment is alone in its cell on a clean face, where a film that grows is crowded and rough. Energies are electronic, with no zero-point energy unless they say so. The slab is Pt76, with its lowest 38 atoms held, in a cell of 1.29 nm² by 25 Å, with a dipole correction. Its k-mesh is 2×2 shifted for structures and 3×3 shifted for energies, which are extrapolated from a Gaussian smearing of 0.2 eV. Each energy had a search for lower electronic states. rev-vdW-DF2's also tested for a magnet, and the other methods have spin only where it found one. Wavenumbers are with the slab held still, so by the reduced mass the stretch of a bond to one of its atoms is too low, by up to about half where that atom is much the lighter. Reactants and products are each at their lowest found, and apart, from runs that aren't among those timed here. Atoms count as bonded within 1.22 times the sum of their covalent radii plus 0.1 Å, and hollows of different stacking aren't told apart.", "search": "The learned potential PET-MAD began 64 scans, and refined the lowest. Another learned potential climbed from 32 copies of the lowest tops. DFT tried 1 of the lowest paths, and a lower one may exist. Moves between sites and conformers are taken to be faster than the step. One calculator jumped between all these structures, which is the likely cause of any warning on its trajectory's energy.", "known_errors": ["Against 15 barriers of small molecules on Ru, Rh, Ir and NiAl, derived from measurements (three are those of functionals that match molecular beams, one of them RPBE), the mean absolute error was 0.41 eV (46% of the mean size) in rev-vdW-DF2, 0.50 (55%) in r²SCAN+rVV10, 0.35 (39%) in optB88-vdW and 0.16 (18%) in RPBE. On average rev-vdW-DF2 put the 7 from the gas 0.56 eV (77%) too low, the 5 splittings on the surface 0.29 eV (31%) too low and the 3 recombinations 0.28 eV (22%) too high. In rev-vdW-DF2, 29 differences between them of over 0.2 eV (0.87 on average) were 58% off, and 86% had the right sign. So rev-vdW-DF2 missed our pass mark (0.2 eV and 25%, with differences under 50% off and 85% right in sign). RPBE met it. Trends between faces are barely tested. No measured case had a halogen, a precursor or a large ligand, or was on Mo or a silicide.", "In all 26 whole reactions that were checked against tabulated enthalpies (of metal halides, carbonyls and RuO₄), all four methods put the way from the gaseous precursor to the film too far uphill, by a mean 1.6 to 1.9 eV a molecule (47% to 57% of the mean size). Their spread doesn't show this error, and how it's shared among the steps is unknown.", "A random 162 steps were searched again on PET-MAD alone, about three times as hard and from another seed. In rev-vdW-DF2 its top was over 0.1 eV lower (about 14% of a typical barrier) in 24, and that much higher in 11. Only 10 of the lower ones were converged saddles that lead to the products, and those were at most 0.5 eV lower.", "As a test of the program alone, VASP made r²SCAN+rVV10 single points on the same structures for 1099 steps of smaller fragments without spin. Its barriers differed from our DFT code's by a mean 0.004 eV (0.6% of their mean size), and by at most 0.03."], "outcome": "The top is a saddle that was converged on DFT's forces, with a negative curvature along its mode. DFT relaxations from its two sides gave the structures before and after it. Those could stop at 0.05 eV/Å, so either may be a shelf and no true minimum. It's the highest point of a path of several stages, not all of which DFT followed.", "top_above_the_reactants_eV": {"rev-vdW-DF2": 1.15, "r²SCAN+rVV10": 1.3, "optB88-vdW": 1.01, "RPBE": 1.2, "range": "0.29 eV, 25% of their mean size (0.29 eV without RPBE)"}, "reaction_energy_eV": {"rev-vdW-DF2": 0.21, "r²SCAN+rVV10": 0.11, "optB88-vdW": 0.18, "RPBE": 0.81, "range": "0.70 eV, 214% of their mean size (0.10 eV without RPBE)", "signs": "agree"}, "rates": {"about": "By transition-state theory, at kT/h over the highest in free energy of the top and the two sides, with no tunnelling, diffusion or count of equivalent paths. Where two fragments meet, a constant is per site, and is to be multiplied by both coverages. The adsorbate's atoms vibrate harmonically on a rigid slab, with imaginary modes and those under 50 cm⁻¹ raised to that, which understates the entropy of what is loosely bound.", "°C": [200, 300, 400], "forward": {"rev-vdW-DF2_zero_point_change_to_the_top_eV": -0.02, "rev-vdW-DF2_prefactor_over_the_top_at_300_°C_per_s": "4.9e+12", "log10_rate_constant_per_s": {"rev-vdW-DF2": [0.6, 2.8, 4.3], "r²SCAN+rVV10": [-1.0, 1.4, 3.1], "optB88-vdW": [2.1, 4.0, 5.3], "RPBE": [0.0, 2.3, 3.9], "range": [3.1, 2.6, 2.2], "range_without_RPBE": [3.1, 2.6, 2.2]}}, "backward": {"rev-vdW-DF2_zero_point_change_to_the_top_eV": -0.18, "rev-vdW-DF2_prefactor_over_the_top_at_300_°C_per_s": "1.8e+14", "log10_rate_constant_per_s": {"rev-vdW-DF2": [6.0, 7.5, 8.6], "r²SCAN+rVV10": [3.3, 5.3, 6.8], "optB88-vdW": [7.2, 8.5, 9.5], "RPBE": [11.8, 12.4, 12.7], "range": [8.5, 7.1, 5.9], "range_without_RPBE": [3.9, 3.2, 2.7]}}}, "in_rev-vdW-DF2": {"apart": {"Pt(Cp)*": "Pt to 3 Pt", "H*": "H to 3 Pt", "Pt*": "Pt to 3 Pt", "CpH*": "C to 1 Pt (×4)"}, "along_the_path": {"before": {"eV_against_the_top_on_the_structures_mesh": -1.07, "parting_Pt1–C8_Å": 2.25, "forming_C4–H12_Å": 3.33, "bonded": "Pt to 3 Pt; H to 1 Pt"}, "top": {"eV_against_the_top_on_the_structures_mesh": 0.0, "parting_Pt1–C8_Å": 2.14, "forming_C4–H12_Å": 1.8, "bonded": "Pt to 3 Pt; H to 1 Pt"}, "after": {"eV_against_the_top_on_the_structures_mesh": -0.53, "parting_Pt1–C8_Å": 2.15, "forming_C4–H12_Å": 1.12, "bonded": "Pt to 3 Pt"}}, "at_the_top": {"bonds_to_the_slab_Å": {"Pt1–Pt(s)": [2.6, 2.6, 2.6], "H12–Pt(s)": [1.6]}, "own_bonds_Å": {"C2–C4": 1.42, "Pt1–C6": 2.24, "C4–C6": 1.45, "Pt1–C8": 2.14, "C6–C8": 1.45, "C2–C10": 1.39, "C8–C10": 1.45}, "bader_charge_e": 0.22, "bader_charges_e": {"Pt1": 0.09, "C2": -0.01, "C4": -0.05, "C6": -0.08, "C8": -0.1, "C10": -0.02}, "work_function_eV": {"clean": 5.95, "with_it": 5.11}, "d_band_centre_of_the_bonded_atoms_when_clean_eV": -2.18, "largest_move_of_a_slab_atom_Å": 0.11, "wavenumbers_cm-1": "125i 35 55 68 79 122 145 185 334 464 493 571 605 692 742 762 778 801 815 876 964 985 1024 1039 1084 1240 1284 1305 1377 1416 1719 3085 3107 3118 3124 3139", "structure_Å": "Pt1 0.00 0.00 1.99; C2 2.86 -0.91 3.48; H3 3.92 -1.06 3.26; C4 1.86 -1.92 3.44; H5 2.05 -3.00 3.48; C6 0.58 -1.31 3.72; H7 -0.30 -1.86 4.04; C8 0.83 0.09 3.96; H9 0.18 0.75 4.54; C10 2.25 0.31 3.76; H11 2.74 1.28 3.80; H12 1.91 -2.34 1.68; Pt(s) -0.75 -1.51 0.02; Pt(s) -1.04 1.36 0.04; Pt(s) 1.63 0.24 -0.01; Pt(s) 1.88 -2.57 0.10"}}, "run_times": ["a search for a fragment's poses with the learned potential PET-MAD (87 atoms): 696 s on 16 vCPUs (Intel Xeon).", "a search for a step's saddles with the learned potential PET-MAD (88 atoms): 7,662 s on 16 vCPUs (Intel Xeon).", "rev-vdW-DF2 search for a saddle and its ends in our DFT code, with the learned potential PET-MAD choosing the steps (88 atoms): 1,264 s on 16 vCPUs (AMD EPYC).", "rev-vdW-DF2 relaxation of a slab in our DFT code (76 atoms): 85 s on 16 vCPUs (Intel Xeon).", "rev-vdW-DF2 single point on a slab in our DFT code, with a search for lower electronic states, 3 runs (76 to 88 atoms): 26 to 1,168 s each on 16 vCPUs (AMD EPYC, Intel Xeon).", "r²SCAN+rVV10 single point on a slab in our DFT code, with a search for lower electronic states, 2 runs (76 to 88 atoms): 201 to 423 s each on 16 vCPUs (AMD EPYC, Intel Xeon).", "optB88-vdW single point on a slab in our DFT code, with a search for lower electronic states, 2 runs (76 to 88 atoms): 106 to 199 s each on 16 vCPUs (AMD EPYC, Intel Xeon).", "RPBE single point on a slab in our DFT code, with a search for lower electronic states, 2 runs (76 to 88 atoms): 78 to 88 s each on 16 vCPUs (AMD EPYC, Intel Xeon).", "searches for saddles and their ends with a learned potential, and not DFT (88 atoms): 22 s on one shared H100.", "rev-vdW-DF2 force constants of an adsorbate by finite differences in our DFT code, 2 runs (88 atoms): 853 to 1,170 s each on 16 vCPUs (AMD EPYC, Intel Xeon)."]}